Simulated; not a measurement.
{"formula": "BiGaCl", "space_group": "P-1", "property": "relaxed structure and formation energy", "method": {"name": "r²SCAN+rVV10", "program": "dft", "known_error": "On layered crystals in our tests, it missed measured formation enthalpies by 0.08 eV per atom and volumes by 1.9% on average. Its competing phases and elements may have used any of our builds. Put on one zero, their energies agreed within 0.13 meV per atom in nine of ten, but about one magnetic run in fifty ended in another state."}, "notes": ["The values with spin–orbit coupling rest on a further run, with no atom moved. All the others leave it out.", "The hull is built from a list of measured and predicted phases of these elements, in the same method. Most of those were relaxed by a learned potential and then loosely by DFT, which in a few left the potential's cell as it was.", "Without spin–orbit coupling, which lowers free atoms of Tl, Pb, Bi and Po, the cohesive energy is too high.", "The formation energy is relative to rhombohedral Bi, α-Ga and Cl₂ molecules.", "Our list of phases has no other structure of this formula, so none was compared.", "Its two gaps alone don't show whether spin–orbit coupling has inverted the bands."], "caution": "Some of these results are doubtful; see the notes after them.", "structure": {"cell": {"a": 4.851, "b": 5.777, "c": 7.303, "alpha": 69.14, "beta": 78.92, "gamma": 68.77}, "sites": [["Bi", "2i", 0.1728, 0.1702, 0.0163], ["Ga", "2i", 0.1844, 0.4069, 0.6214], ["Cl", "2i", 0.3659, 0.7653, 0.5662]], "relaxed_in": "r²SCAN+rVV10", "before_relaxation": {"source": "a calculated one from the Alexandria database", "space_group": "P-1", "cell": {"a": 4.588, "b": 7.007, "c": 7.359, "alpha": 64.2, "beta": 81.22, "gamma": 77.56}, "sites": [["Bi", "2i", 0.1997, 0.1288, 0.0402], ["Ga", "2i", 0.181, 0.4011, 0.6328], ["Cl", "2i", 0.4147, 0.7104, 0.5811]]}}, "values": {"formation_energy_eV_per_atom": -0.579, "energy_above_hull_meV_per_atom": 50, "cohesive_energy_eV_per_atom": 2.88, "band_gap_eV": 0.0, "states_at_fermi_level_per_eV_per_atom": 0.005, "unenhanced_sommerfeld_coefficient_mJ_per_K2_per_mol_of_atoms": 0.012, "density_g_per_cm3": 5.87, "volume_Å3_per_atom": 29.63, "magnetic_order": "none", "formation_energy_with_spin_orbit_eV_per_atom": -0.581, "band_gap_with_spin_orbit_eV": 0.82, "dimensions_of_bonding": 2, "is_polar": false, "nearest_neighbours_Å": {"Ga–Cl": 2.41, "Bi–Ga": 2.72}, "neighbours": {"Bi": "1 Ga at 2.72 Å and 2 Bi at 3.09 and 3.10 Å", "Ga": "2 Cl at 2.41 and 2.42 Å, 1 Ga at 2.44 Å and 1 Bi at 2.72 Å", "Cl": "2 Ga at 2.41 and 2.42 Å (95° apart)"}, "lowest_mixture_of_other_formulas": [{"formula": "GaCl2", "space_group": "C2/m", "share_of_atoms": 0.5, "formation_energy_eV_per_atom": -1.258, "structure_is_by_analogy": true}, {"formula": "Bi", "share_of_atoms": 0.333}, {"formula": "Ga", "share_of_atoms": 0.167}], "energy_above_that_mixture_meV_per_atom": 50}, "notes_on_the_results": {"notes": ["DFT reaches this structure both by itself and after a learned potential has taken the relaxation's first steps. No distortion of lower symmetry was looked for, except any that an order of spins or orbitals brings, so the crystal may be unstable against one.", "The states at the Fermi level are averaged over about 0.1 eV. The mesh of k-points doesn't resolve so few, so they and the Sommerfeld coefficient are only rough.", "The crystal's relaxation moved far from the starting structure.", "The strongest bonds, judged by their lengths, form layers, and the shortest contact between those is Cl–Cl at 3.19 Å.", "The GaCl₂ in the mixture lies 30 meV per atom below a measured form, which is in space group Pnna (COD 2107309).", "No moments survive from a start with parallel spins.", "It has no gap, as the valence and conduction bands overlap, by at least 0.05 eV.", "Its bands, in r²SCAN+rVV10, touch or overlap only slightly, and that functional can close a real gap."]}, "run_times": {"relaxation_and_ground_state": ["The learned potential PET-MAD, first guess at the structure, which DFT may not use (6 atoms): 8 s on 4 vCPUs (AMD EPYC).", "r²SCAN+rVV10 single point, 2 runs (6 atoms, spin-polarised): 11 s (45 k-points) and 13 s (60 k-points) on 4 vCPUs (Intel Xeon).", "r²SCAN+rVV10 relaxation, 5 runs (6 atoms): from 6 s (120 k-points, 2 steps) to 16 s (240 k-points, 9 steps) on 16 vCPUs, summing to 51 s.", "r²SCAN+rVV10 relaxation, 2 runs (6 atoms): 22 s (36 k-points, 9 steps) and 27 s (45 k-points, 10 steps) on 4 vCPUs (Intel Xeon).", "r²SCAN+rVV10 single point with band energies, 2 runs (6 atoms, 140 k-points): 10 s (bands at 46 k-points) and 14 s (bands at 405 k-points) on 16 vCPUs (Intel Xeon).", "r²SCAN+rVV10 single point with band energies, 2 runs (6 atoms, 140 k-points): 15 s (bands at 30 k-points) and 24 s (bands at 21 k-points) on 4 vCPUs (Intel Xeon).", "r²SCAN+rVV10 single point with density of states (6 atoms, 120 k-points, 960-point k-mesh for the density of states): 14 s on 16 vCPUs (Intel Xeon).", "r²SCAN+rVV10+SOC single point with density of states (6 atoms, 120 k-points, 960-point k-mesh for the density of states): 37 s on 16 vCPUs (Intel Xeon).", "r²SCAN+rVV10+SOC single point with band energies, 2 runs (6 atoms, 120 k-points): 5 s (with a search for the band edges over many further k-points) and 14 s (bands at 16 k-points) on 16 vCPUs.", "Together these used 47 vCPU-minutes."]}}